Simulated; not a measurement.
{"fragment": "CH3CH(CH3)OH", "formula": "C3H8O", "covered_by": "PF3*, 3 in the cell, or 2.9 a nm²", "face": "Ir(111)", "about": "Part of a network of reactions for the thermal atomic layer deposition of Ir on itself. The slab was cut from the crystal at rev-vdW-DF2's lattice (a = 3.859 Å), and is 11.1 Å thick, with its lowest 67% of atoms held. In rev-vdW-DF2's tests of this slab with Cl, CO and an adatom, a finer k-mesh than the energies' moved an energy of adsorption by up to 0.02 eV (1.0%), a wider cell (where the site was the same) by 0.05 eV (2.3%), and more held layers by 0.06 eV (2.9%), where the percentages are of those energies' mean size.", "method": "Plane-wave PAW DFT in our DFT code. rev-vdW-DF2 made the structures and vibrations, from starts that learned potentials proposed, and r²SCAN+rVV10, optB88-vdW and RPBE are single points on those structures. optB88-vdW is close kin to rev-vdW-DF2, so their agreement shows little. RPBE has no dispersion, so it binds large fragments too weakly, to the slab and to each other. A star marks what is adsorbed. Energies are electronic, with no zero-point energy unless they say so. PET-MAD ran with D3 dispersion. The slab is Ir96, with its lowest 64 atoms held, in a cell of 1.03 nm² by 30 Å, with a dipole correction. Its k-mesh is 2×2 shifted for structures and 3×3 shifted for energies, which are extrapolated from a Gaussian smearing of 0.2 eV. Each energy had a search for lower electronic states. rev-vdW-DF2's also tested for a magnet, and the other methods have spin only where it found one. In a bond or a structure the slab's atoms are marked (s) and the layer's (l), and z is from the slab's highest atom under the layer alone. Atoms count as bonded within 1.22 times the sum of their covalent radii plus 0.1 Å, and hollows of different stacking aren't told apart. Wavenumbers are with the slab held still, so by the reduced mass the stretch of a bond to one of its atoms is too low, by up to about half where that atom is much the lighter. The layer is held still too, so the stretch of a heavy atom's bond to one of its light atoms can be several times too low. The layer's copies are spectators, and whatever the equation names is added to them. Every structure has that same count, which stay whole on the slab but are arranged anew, and its energy is taken against the layer alone, as its own search arranged it, which needn't be the lowest way. What is added can squeeze the spectators into the rest of a small cell, which can cost more than on a wide face at this coverage. Only a metal atom that is added, bare or in a complex, may bond to spectators, and not if one of its ligands is their like. Any other bond to one counts as another species, and so as another step. Whether such a layer would form, or last at a process's temperature, isn't tested here.", "the_layer_alone_in_rev-vdW-DF2": {"copies_by_their_bonds": {"P to 1 Ir": 3}}, "known_errors": ["Against 9 binding energies of H, O and small molecules on Ru, Rh and Ir, derived from measurements, the mean absolute error was 0.33 eV (29% of the mean size) in rev-vdW-DF2, 0.49 (43%) in r²SCAN+rVV10, 0.33 (29%) in optB88-vdW and 0.29 (25%) in RPBE. In rev-vdW-DF2, all of them were too strong. RPBE's error is mostly that of NH₃ and two alkanes, which it binds too weakly or not at all. In rev-vdW-DF2, 7 differences between them of over 0.2 eV (0.61 on average) were 25% off, and 100% had the right sign. So rev-vdW-DF2 missed our pass mark (0.2 eV and 25%, with differences under 50% off and 85% right in sign). Trends between faces are barely tested. No measured case had a halogen, a precursor or a large ligand, or was on Mo or a compound.", "That check is of clean faces. Among spectators only two values were checked, water's binding among O on Ru and CO's barrier to burning among O on Rh (with 0.44 of a layer, against the measured 0.5), and the mean absolute error was 0.18 eV (20% of the mean size) in rev-vdW-DF2, 0.33 (37%) in r²SCAN+rVV10, 0.18 (21%) in optB88-vdW and 0.27 (30%) in RPBE. These are too few for a pass.", "A lower arrangement may exist. A fragment that is no step's reactant has seldom had such a start.", "Of 161 random states and tops on covered faces, a search twice as long from another seed found one lower by over 0.1 eV for 29 (18%), by 1.12 eV at most, and only a higher one for 25. It found one for 1 of the 2 that had none.", "In 14 random cases with no spin in the narrower cells, VASP's r²SCAN+rVV10 gave the saddles' heights over their two ends within 0.008 eV of this program's on average (1.0% of their mean size), and 0.04 eV at worst."], "search": "The learned potential PET-MAD relaxed 72 starts, and then 32 changes to the lowest. Another learned potential relaxed the lowest again. DFT relaxed 5 of the proposed structures.", "reaction": "CH3CH(CH3)OH(g) → CH3CH(CH3)OH*", "its_energy_eV": {"covered": {"rev-vdW-DF2": -0.94, "r²SCAN+rVV10": -1.12, "optB88-vdW": -1.08, "RPBE": 0.09, "range": "1.21 eV, 150% of their mean size (0.18 eV without RPBE)", "signs": "differ, but only by RPBE's"}, "clean": {"rev-vdW-DF2": -0.86, "r²SCAN+rVV10": -1.09, "optB88-vdW": -0.91, "RPBE": 0.03}}, "rise_from_the_clean_face_eV": {"rev-vdW-DF2": -0.07, "r²SCAN+rVV10": -0.03, "optB88-vdW": -0.16, "RPBE": 0.05, "range": "0.21 eV, of values near zero (0.13 eV without RPBE)", "signs": "differ, but only by RPBE's"}, "in_rev-vdW-DF2": {"bonded": "O to 1 Ir", "bonded_on_the_clean_face": "O to 1 Ir", "bonds_to_the_slab_Å": {"O11–Ir(s)": [2.23]}, "own_bonds_Å": {"C1–C5": 1.51, "C5–C7": 1.52, "C5–O11": 1.48}, "bader_charge_e": 0.12, "bader_charges_e": {"C1": 0.01, "C5": 0.41, "C7": 0.03, "O11": -1.01}, "work_function_eV": {"the_layer_alone": 5.55, "with_it": 4.81}, "wavenumbers_cm-1": "52 54 74 84 135 193 232 272 370 380 455 526 776 887 907 918 1040 1114 1144 1217 1316 1328 1353 1368 1416 1425 1439 1445 2909 2917 2946 2977 3010 3022 3029 3547", "to_the_nearest_spectators_Å": ["H6–F(l) 2.59", "H8–F(l) 2.97", "H4–P(l) 3.21"], "structure_Å": "C1 0.00 0.00 3.43; H2 0.89 -0.13 4.06; H3 -0.89 -0.30 4.01; H4 0.10 -0.67 2.56; C5 -0.12 1.44 2.97; H6 0.75 1.71 2.34; C7 -0.30 2.45 4.08; H8 -0.44 3.46 3.66; H9 -1.18 2.21 4.69; H10 0.59 2.46 4.72; O11 -1.26 1.57 2.04; H12 -1.95 0.91 2.27; Ir(s) -1.07 1.42 -0.18; F(l) 3.18 1.09 2.99; F(l) 0.30 6.24 2.94; P(l) 1.72 -3.41 2.15"}, "run_times": ["a search for a fragment's layers with the learned potential PET-MAD (128 atoms): 2,328 s on 16 vCPUs (AMD EPYC).", "anneals by molecular dynamics, and relaxations with a learned potential, and not DFT (108 atoms): 124 s on one shared H100.", "relaxations with a learned potential, and not DFT, 2 runs (108 to 120 atoms): 2 to 6 s each on one shared H100.", "rev-vdW-DF2 relaxation of a slab in our DFT code, 10 runs (108 to 120 atoms): 72 to 434 s each on 16 vCPUs (AMD EPYC, Intel Xeon).", "rev-vdW-DF2 single point on a slab in our DFT code, with a search for lower electronic states, 4 runs (108 to 120 atoms): 66 to 738 s each on 16 vCPUs (AMD EPYC, Intel Xeon).", "a search for a fragment's poses with the learned potential PET-MAD (108 atoms): 868 s on 16 vCPUs (AMD EPYC).", "a search for a fragment's poses among spectators with the learned potential PET-MAD (120 atoms): 1,104 s on 16 vCPUs (Intel Xeon).", "r²SCAN+rVV10 single point on a slab in our DFT code, with a search for lower electronic states, 2 runs (108 to 120 atoms): 319 to 377 s each on 16 vCPUs (AMD EPYC, Intel Xeon).", "optB88-vdW single point on a slab in our DFT code, with a search for lower electronic states, 2 runs (108 to 120 atoms): 102 to 170 s each on 16 vCPUs (AMD EPYC, Intel Xeon).", "RPBE single point on a slab in our DFT code, with a search for lower electronic states, 2 runs (108 to 120 atoms): 60 to 74 s each on 16 vCPUs (AMD EPYC).", "rev-vdW-DF2 force constants of an adsorbate by finite differences in our DFT code, 2 runs (120 atoms): 1,050 to 1,781 s each on 16 vCPUs (AMD EPYC, Intel Xeon)."]}